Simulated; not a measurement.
{"formula": "FeCuAl2", "space_group": "Fm-3m", "property": "orbital make-up of the electronic states", "method": {"name": "r²SCAN, with Löwdin's projections of the states", "program": "our DFT code", "known_error": "In our tests on 61 crystals, our DFT code and VASP agreed within 0.05 eV on a centre and 1 point on a share nine times in ten, but another choice of orbitals often changes a share by 10 to 60% of itself, and typically moves a centre by 0.1 eV, or by 0.3 for an early metal's d and 0.7 for a metal's p."}, "notes": ["Our DFT code projects the states on free atoms' orbitals, made orthogonal by Löwdin's method, and our own script averages over energy, so counts and shares are approximate.", "A shell's centre is the mean energy of the middle 80% of its filled states, over all its element's atoms, and its marks are the means around their 10% and 90% points. Its count includes its share of the bonds, so a formally empty shell has one too.", "Energies are from the Fermi level, and states are counted down to −12 eV, or −17 for Al 3p. A shell may have gaps between its marks, so its centre is a mean and needn't be a level. Weight in a distant band can pull a mark far out, and the centre too.", "Densities of states are of both spins, and are converged to about 5%, except beside narrow peaks and in dips. Those at the Fermi level are averaged over about 0.1 eV, so beside a steep edge they take in its tail.", "The rest of the states lies in shells that aren't named, such as most elements' outer s, or in no orbital, as between the atoms. Most metals' empty p shells aren't projected on, so their neighbours' counts and shares take in part of that weight.", "The remaining notes are on the crystal's structure and ground state.", "r²SCAN puts the magnetic metals Cr, Fe and Co too low in energy beside many of their compounds, so one that has been made can seem unstable, most of all where that element is among its competing phases.", "r²SCAN can give a metal moments that are too large, or that the real one lacks, and can choose the wrong order."], "caution": "The crystal's structure or ground state is in some doubt; see the notes after the results.", "structure": {"cell": {"a": 5.86}, "sites": [["Fe", "4a", 0, 0, 0], ["Cu", "4b", 0.5, 0.5, 0.5], ["Al", "8c", 0.25, 0.25, 0.25]], "relaxed_in": "r²SCAN", "starting_structure": "a calculated one from the Alexandria database"}, "values": {"filled_shells": {"Fe 3d": {"electrons_per_atom": 7.1, "centre_eV": -2.0, "lower_mark_eV": -4.2, "upper_mark_eV": -0.7}, "Cu 3d": {"electrons_per_atom": 9.7, "centre_eV": -4.38, "lower_mark_eV": -5.4, "upper_mark_eV": -3.0}, "Al 3p": {"electrons_per_atom": 2.5, "centre_eV": -4.44, "lower_mark_eV": -8.5, "upper_mark_eV": -1.2}}, "states_at_the_fermi_level_per_eV_per_atom": 0.32, "mean_states_per_eV_per_atom_in_ranges_from_the_fermi_level": {"−1.5 to 0 eV": 0.59, "−0.3 to 0 eV": 0.31, "0 to 0.3 eV": 0.33, "0 to 1.5 eV": 0.39}, "shares_at_the_fermi_level_percent": {"Fe 3d": 46, "Al 3p": 27, "Cu 3d": 5, "the rest": 22}, "states_at_the_fermi_level_per_eV_per_atom_of_its_element": {"Fe 3d": 0.6, "Cu 3d": 0.063, "Al 3p": 0.17}}, "ground_state": {"method": "r²SCAN", "program": "our DFT code", "energy_above_hull_meV_per_atom": 24, "magnetic_order": "antiferromagnetic"}, "notes_on_the_results": {"notes": ["Within 1.5 eV of the Fermi level the density of states, per eV and atom and averaged over about 0.1 eV, is highest (0.95) at the lower end of that range. Within 1.5 eV of the Fermi level it is lowest (0.27) at the upper end of that range.", "The remaining notes are on the crystal's structure and ground state.", "The crystal lies 24 meV per atom above another structure of this formula, one from Alexandria in space group P4/mmm.", "In its magnetic order, a distortion strains the crystal by up to 0.4%, which is averaged out in the structure that is given."]}, "run_times": {"this_property": ["Our DFT code, r²SCAN single point with density of states (8 atoms, 486 k-points, 2,816-point k-mesh for the density of states, spin-polarised): 24 s on 16 vCPUs (AMD EPYC)."]}}